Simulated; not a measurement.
{"formula": "Sc3ZrAl2", "space_group": "P4/mmm", "property": "Bader charges", "method": {"name": "r²SCAN, with Bader's analysis of the density", "program": "our DFT code", "known_error": "In our tests on over 100 crystals, our DFT code's and VASP's mean charges of an element differed by 0.01 e in the median, and by about 0.3 e at most, in perchlorates, where our DFT code's match a calculation with all the electrons."}, "notes": ["Sites are numbered by element in the order of the structure's list, and are given only where an element's atoms differ by 0.05 e or more.", "A Bader charge is not an oxidation state: in a salt it's usually smaller, and in an alloy it also counts how the atoms share the space.", "Our own script averages the atoms' charges, and gives any maximum of the density on a bond between two like atoms of a non-metal or metalloid to those atoms.", "Electrons between the atoms, as in an electride, count as an atom's unless the density has a maximum there."], "values": {"mean_charges_e": {"Sc": 1.23, "Zr": -0.84, "Al": -1.42}, "charges_of_unlike_sites_e": {"Sc1": 1.3, "Sc2": 1.19}, "mean_basin_volumes_Å3": {"Sc": 13.3, "Zr": 30.5, "Al": 27.3}}, "structure": {"cell": {"a": 3.313, "c": 11.394}, "sites": [["Sc", "1a", 0, 0, 0], ["Sc", "2g", 0, 0, 0.3126], ["Zr", "1d", 0.5, 0.5, 0.5], ["Al", "2h", 0.5, 0.5, 0.1561]], "relaxed_in": "r²SCAN", "starting_structure": "a calculated one from the Alexandria database"}, "ground_state": {"method": "r²SCAN", "program": "our DFT code", "energy_above_hull_meV_per_atom": 64, "magnetic_order": "none"}, "run_times": {"this_property": ["Our DFT code, r²SCAN single point with Bader charges (6 atoms, 1,024 k-points): 15 s on 4 vCPUs (AMD EPYC)."]}}